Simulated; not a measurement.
{"formula": "ZnCrP2O7", "space_group": "P2_1/c", "property": "Bader charges", "method": {"name": "r²SCAN+U (U = 1 eV on Cr), with Bader's analysis of the density", "program": "our DFT code", "known_error": "In our tests on over 100 crystals, our DFT code's and VASP's mean charges of an element differed by 0.01 e in the median, and by about 0.3 e at most, in perchlorates, where our DFT code's match a calculation with all the electrons."}, "notes": ["Sites are numbered by element in the order of the structure's list, and are given only where an element's atoms differ by 0.05 e or more.", "A Bader charge is not an oxidation state: in a salt it's usually smaller, and in an alloy it also counts how the atoms share the space.", "Our own script averages the atoms' charges, and gives any maximum of the density on a bond between two like atoms of a non-metal or metalloid to those atoms.", "The remaining notes are on the crystal's structure and ground state.", "In our tests on oxides, the gap in r²SCAN with a U missed measured ones by 0.5 eV on average, and was about as often too wide as too narrow.", "r²SCAN+U can choose the wrong magnetic order, or give one to a crystal that really has none."], "caution": "The crystal's structure or ground state is in some doubt; see the notes after the results.", "structure": {"cell": {"a": 7.026, "b": 8.318, "c": 9.218, "beta": 109.81}, "sites": [["Zn", "4e", 0.1887, 0.0658, 0.3134], ["Cr", "4e", 0.2604, 0.062, 0.8886], ["P", "4e", 0.0403, 0.7277, 0.9735], ["P", "4e", 0.431, 0.7435, 0.2515], ["O", "4e", 0.0035, 0.0883, 0.6374], ["O", "4e", 0.0472, 0.611, 0.3939], ["O", "4e", 0.1124, 0.2424, 0.4409], ["O", "4e", 0.2557, 0.6898, 0.095], ["O", "4e", 0.3795, 0.5963, 0.8022], ["O", "4e", 0.3801, 0.2504, 0.2964], ["O", "4e", 0.4492, 0.6099, 0.3675]], "relaxed_in": "r²SCAN+U (U = 1 eV on Cr)", "starting_structure": "a calculated one from the Materials Project"}, "values": {"mean_charges_e": {"Zn": 1.45, "Cr": 1.57, "P": 3.89, "O": -1.54}, "charges_of_unlike_sites_e": {"O1": -1.54, "O2": -1.53, "O3": -1.52, "O4": -1.62, "O5": -1.53, "O6": -1.52, "O7": -1.55}, "mean_basin_volumes_Å3": {"Zn": 10.1, "Cr": 11.0, "P": 2.7, "O": 14.3}}, "ground_state": {"method": "r²SCAN+U", "program": "our DFT code", "energy_above_hull_meV_per_atom": 40, "magnetic_order": "antiferromagnetic", "kind_of_order_is_decided_in_this_method": false}, "notes_on_the_results": {"notes": ["The remaining notes are on the crystal's structure and ground state.", "Another structure of this formula, one from the Materials Project in space group P-1, lies 13 meV per atom below the crystal.", "The magnetic order is undecided, since the lowest states are too close to rank with confidence."]}, "run_times": {"this_property": ["Our DFT code, r²SCAN+U single point with Bader charges (44 atoms, 72 k-points, spin-polarised): 2.1 min on 16 vCPUs (AMD EPYC)."]}}